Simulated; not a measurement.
{"formula": "CsTl2WBr8", "space_group": "P2/m", "property": "magnetic ground state among collinear orders", "method": {"name": "r²SCAN+U+rVV10 (U = 3 eV on W)", "program": "dft", "known_error": "On oxides and halides with a U in our tests, it told rightly whether a magnet has a net moment or is an antiferromagnet in 158 of 184, missed measured ordered moments by 0.3 μB on average, and gave an order to 10 of 11 that really have none. Its competing phases and elements may have used any of our builds. Put on one zero, their energies agreed within 0.13 meV per atom in nine of ten, but about one magnetic run in fifty ended in another state."}, "notes": ["The moments are spins alone, and a site's is that within a sphere whose radius is about 0.4 of its atom's shortest bond. That holds only a third to three quarters of a 4d or 5d ion's spin.", "A label such as Br2 counts that element's sites, in the structure's order.", "The values with spin–orbit coupling rest on a further run, with no atom moved and the spins started along c. All the others leave it out.", "The magnetic orders were compared without spin–orbit coupling, which is strong on W, and can change which is lowest."], "caution": "Some of these results are doubtful; see the notes after them.", "structure": {"cell": {"a": 6.262, "b": 9.881, "c": 7.197, "beta": 114.21}, "sites": [["Cs", "1a", 0, 0, 0], ["Tl", "2k", 0, 0.2357, 0.5], ["W", "1b", 0, 0.5, 0], ["Br", "2m", 0.3257, 0, 0.6828], ["Br", "2n", 0.223, 0.5, 0.7797], ["Br", "4o", 0.2699, 0.3167, 0.2271]], "relaxed_in": "r²SCAN+U+rVV10 (U = 3 eV on W)", "starting_structure": "a calculated one from the Alexandria database"}, "values": {"magnetic_order": "antiferromagnetic", "kind_of_order_is_decided_in_this_method": true, "net_moment_μB_per_formula_unit": 0.0, "site_moments_μB": {"Tl": [0.08, -0.08], "W": [1.33, -1.33], "Br2": [0.08, -0.08], "Br3": [0.03, -0.03]}, "with_spin_orbit": {"sizes_of_spin_moments_μB": {"W": 1.3}}, "without_it_on_the_same_k_points": {"sizes_of_spin_moments_μB": {"W": 1.33}}, "list_of_orders": [{"order": "the ground state's order (spins opposed in none of the W–W pairs at 6.26 Å, none at 7.33 Å and all at 9.77 Å)", "energy_meV_per_magnetic_atom": -55}, {"order": "spins opposed in all of the W–W pairs at 6.26 Å, all at 7.33 Å and all at 9.77 Å", "energy_meV_per_magnetic_atom": -7.3}, {"order": "spins opposed in none of the W–W pairs at 6.26 Å, all at 7.33 Å and all at 9.77 Å", "energy_meV_per_magnetic_atom": -2.5}, {"order": "parallel spins", "energy_meV_per_magnetic_atom": 0}]}, "ground_state": {"method": "r²SCAN+U+rVV10", "program": "dft", "energy_above_hull_meV_per_atom": 103}, "notes_on_the_results": {"notes": ["By their coarse meshes of k-points, the list's energies can be several meV off.", "Spins are parallel out to 7.35 Å, and opposed in all of the W–W pairs at 9.88 Å and in none at 11.31 Å. The spins form alternating (010) layers, 9.9 Å apart. With its spins parallel, the net moment is 1.06 μB per formula unit, which counts the spin outside the spheres too.", "This is the lowest state found from 13 collinear starts. The list's distances and energies, per W, are from rougher runs with fewer k-points, on the structure relaxed from parallel spins. With the two compared states relaxed and with the full k-points, this state lies 75 meV per W below parallel spins. The list leaves out further states, from +3.2 up.", "The electrons with a U may settle in several states, and this is the lowest that a search found in this cell.", "The crystal comes out as a metal with its U, which suits insulators: a U favours moments, and an order of charges or orbitals that would open a gap can be missed."]}}